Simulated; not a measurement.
{"formula": "Nb3SeICl6", "space_group": "P3m1", "property": "refractive index and optical absorption", "method": {"name": "r²SCAN+rVV10 by independent particles, moved to HSE06's gap, without excitons, local fields, phonons or spin–orbit coupling", "program": "dft", "known_error": "In our tests on 54 crystals with direct gaps over 1.2 eV, it missed the refractive index measured below the gap by 3% on average, while Abbe numbers were about a quarter too high, and absorption near the edge was often only half the measured."}, "notes": ["Local fields would lower the index and the absorption most for light polarised perpendicular to its layers. In our tests on four layered semiconductors, that index less the one within the layers was 0.2 to 0.6 too high, so a large birefringence may be half the real one, and a small one many times too small or of the wrong sign. If p, d or f levels of I form a band edge, spin–orbit coupling mixes them, which can brighten a weak or forbidden transition, though not one that parity forbids, and can shrink the spread between polarisations.", "The onsets share the error of HSE06's gap. We have no test on such crystals, and in our tests on other compounds of early transition metals HSE06 was usually wider than the measured gap, mostly an edge of absorption, by 0.4 to 1.0 eV."], "caution": "Some of these results are doubtful; see the notes after them.", "values": {"refractive_index_at_long_wavelengths": 2.56, "electronic_permittivity": 6.57, "refractive_index_at_589_nm": 2.42, "refractive_index_at_589_nm_by_polarisation": {"across c": 2.31, "along c": 2.65}, "birefringence_at_long_wavelengths": 0.339, "birefringence_at_589_nm": 0.343, "abbe_number": null, "onset_of_direct_absorption_at_1_per_μm_eV": 1.63, "onset_above_band_gap_eV": 0.0, "onset_of_direct_absorption_at_10_per_μm_eV": 1.83, "direct_absorption_at_589_nm_per_μm": 5.5, "efficiency_of_an_ideal_solar_cell_0.5_μm_thick_by_direct_absorption_percent": 28.0}, "structure": {"cell": {"a": 6.973, "c": 6.335}, "sites": [["Nb", "3d", 0.1368, 0.8632, 0], ["Se", "1a", 0, 0, 0.3019], ["I", "1b", "1/3", "2/3", 0.7212], ["Cl", "3d", 0.499, 0.501, 0.2023], ["Cl", "3d", 0.8351, 0.1649, 0.756]], "relaxed_in": "r²SCAN+rVV10", "starting_structure": "a calculated one, made by putting other elements into a structure from the Materials Project or the Crystallography Open Database and relaxing it with the learned potential PET-OMat"}, "ground_state": {"method": "r²SCAN+rVV10", "program": "dft", "energy_above_hull_meV_per_atom": 7, "magnetic_order": "none"}, "notes_on_the_results": {"notes": ["Every transition is moved up by 0.69 eV, which makes the least direct gap 1.63 eV, as in HSE06. That is also its band gap.", "The transition across r²SCAN+rVV10's least direct gap, at M, is weak: its Kane energy 2|p|²/m is 0.08 eV, as a mean over polarisations (0.12 across c and 0.00 along c). The first transition at that point whose mean Kane energy is 1 eV or more lies 2.18 eV higher.", "Some polarisation reaches 1 per μm at 1.63 eV, and each has done so by 2.27 eV. But they don't all reach it at once until 2.43 eV. By axis, it is first reached at 1.63 eV across c and 2.27 eV along c.", "Up to 9 eV, the mean ε₂, smoothed by 0.1 eV, has 7 peaks, of which the lowest in energy and the most prominent are 2.8 at 1.9 eV, 2.8 at 2.6 eV, 7.2 at 3.9 eV and 6.7 at 5.8 eV.", "Light of 589 nm lies above the direct gap, so the index there is the real part of a complex one, which we haven't tested and which can change fast with the wavelength. The mean index rises by 0.0520 from 656 to 486 nm, for an Abbe number of 27.2, which doesn't count, since the crystal absorbs at or near those wavelengths.", "Sunlight (AM1.5G) offers 24.6 mA/cm² above the band gap of 1.63 eV, of which a film 500 nm thick on a mirror, with no reflection at its front, absorbs 22.8. With only the radiative loss of a perfect absorber with that gap, a film's efficiency would be 28.0%.", "The remaining notes are on the crystal's structure and ground state.", "At its size, the gap in r²SCAN+rVV10 is typically 20 to 40% too narrow, by our tests, and can be under half the real one."]}, "run_times": {"this_property": ["HSE06 single point with band energies (11 atoms, 80 k-points, bands at 4 k-points): 34 s on 16 vCPUs (AMD EPYC).", "r²SCAN+rVV10 single point with independent-particle optics (11 atoms, 150 k-points, 122 bands, k·p interpolation between the k-points): 1.9 min on 4 vCPUs (Intel Xeon).", "r²SCAN+rVV10 single point with independent-particle optics (11 atoms, 150 k-points, 1 k-point for the optics, 32 empty bands): 48 s on 4 vCPUs (Intel Xeon).", "Together these used 20 vCPU-minutes."]}}